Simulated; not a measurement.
{"formula": "Ta2Mo3", "space_group": "P4/mmm", "property": "optical response and colour of a metal", "method": {"name": "r²SCAN", "program": "dft", "known_error": "In our tests on 21 metals, its reflectance near 633 nm missed the measured one by 4 percentage points in the median, but by 19 to 28 in copper, TiN and AuAl₂, and in an earlier test by 38 in VN."}, "notes": ["The spectrum is that of independent particles, without local fields or spin–orbit coupling. The free electrons' damping isn't calculated, but taken as 0.1 eV. The transitions between bands are smeared by 0.1 eV, and their lifetimes, which would smooth peaks and dips, are left out.", "A reflectance is a flat surface's at normal incidence, and the colour is that of its mirror reflection in daylight. They and ε are means over polarisations. The film is free-standing and has that mean ε, and the sunlight is AM1.5G. The sphere is far smaller than the wavelength, and a value for a range is a mean over photon energy.", "The lowest plasmon is taken as the first energy at which ε₁ rises through zero with an ε₂ under 2, or under 5 if that zero is sharp. The strongest peak of energy loss can lie far higher. Over 8 eV ε₁ often grazes zero, so the plasmon can be many eV wide, and another zero could have counted. Its energy hasn't been tested against measurement."], "caution": "The crystal's structure or ground state is in some doubt; see the notes after the results.", "values": {"unscreened_plasma_energy_of_free_electrons_eV": 7.36, "least_unscreened_plasma_energy_over_polarisations_eV": 6.96, "polarisation_of_plasmon_and_onset": "none, as they are those of the mean ε", "lowest_plasmon_eV": 11.47, "interband_onset_eV": null, "reflectance_percent": {"450 nm": 52, "550 nm": 54, "633 nm": 57, "650 nm": 58}, "permittivity_at_633_nm": {"ε1": -2.9, "ε2": 20}, "interband_ε2": {"0.5 eV": 44, "0.75 eV": 32, "1 eV": 29, "1.25 eV": 33, "1.5 eV": 27, "2 eV": 20, "3 eV": 20, "5 eV": 18}, "plasmonic_quality_−ε1/ε2_at_633_nm": 0.14, "colour_CIELAB": {"L*": 78, "a*": 2, "b*": 2, "C*": 3}, "sunlight_absorbed_by_an_opaque_piece_percent": 34, "daylight_through_a_10_nm_film_percent": 21, "width_of_hyperbolic_range_eV": 0.0, "absorption_of_a_small_sphere_in_water_um2_per_um3": {"400 to 700 nm": 12, "700 to 1350 nm": 4.2}, "mean_interband_ε2_from_800_to_2500_nm": 32}, "structure": {"cell": {"a": 3.202, "c": 16.038}, "sites": [["Ta", "2g", 0, 0, 0.1986], ["Ta", "2g", 0, 0, 0.3993], ["Mo", "1a", 0, 0, 0], ["Mo", "1d", 0.5, 0.5, 0.5], ["Mo", "2h", 0.5, 0.5, 0.0963], ["Mo", "2h", 0.5, 0.5, 0.2981]], "relaxed_in": "r²SCAN", "starting_structure": "a calculated one from the Alexandria database"}, "ground_state": {"method": "r²SCAN", "program": "dft", "energy_above_hull_meV_per_atom": 21, "magnetic_order": "none"}, "notes_on_the_results": {"notes": ["The free electrons' plasma energy is 7.36 eV (7.6 across c and 7.0 along c). The mean ε₁ first rises through zero at 2.21 eV, but with an ε₂ of 20 that is too damped to count as a plasmon. The lowest zero that is sharp, or has little loss, is the plasmon at 11.47 eV.", "The mean ε₂ of the transitions between bands is already over 1 at 0.3 eV, the lowest energy that is looked at, so no onset is given. A clear window, in which it stays under 1 just above the plasmon, is looked for only where the plasmon lies under 5 eV.", "The absorption of a small sphere of it in water has no strong, clear peak between 0.5 and 5 eV, but rises to 30 μm² per μm³ by 5 eV. The sphere's plasmon needs ε₁ near −3.5 and a small ε₂.", "From 2.12 eV to 2.25 eV, ε₁ is negative for one polarisation and positive for another, and that is the widest of several such stretches. But to count as hyperbolic it has to be larger in size than ε₂ in both, and no such range is 0.05 eV wide. Within that stretch it comes nearest at 2.19 eV, where ε is −0.48 + 21i across c and 0.45 + 20i along c.", "The remaining notes are on the crystal's structure and ground state.", "The crystal lies 21 meV per atom above another structure of this formula, one from Alexandria in space group I4/mmm."]}, "run_times": {"this_property": ["r²SCAN single point with independent-particle optics (10 atoms, 392 k-points, 170 bands, k·p interpolation between the k-points): 2.3 min on 4 vCPUs (AMD EPYC)."]}}